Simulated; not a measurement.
{"formula": "BiGa2AlSe6", "space_group": "C2/c", "property": "spin–orbit splittings at the band edges", "method": {"name": "r²SCAN with spin–orbit coupling", "program": "dft", "known_error": "In our tests on 11 semiconductors with no atom heavier than tellurium, r²SCAN's split-off energies were typically 5% under the measured ones (in Carrier and Wei, arXiv:cond-mat/0403409), while its gaps are usually too narrow, and its spin splittings have had only one test against measurement (Sakano et al., arXiv:1205.3005)."}, "notes": ["The bands, and so the gap, were made self-consistent with spin–orbit coupling, with no atom moved.", "The crystal has an inversion, which with time reversal keeps every level twofold, so no band's spins are split.", "Coordinates of k are in the reciprocal axes of the conventional cell.", "The remaining notes are on the crystal's structure and ground state.", "Without spin–orbit coupling, the gap in r²SCAN+rVV10 of a compound of Pb, Bi or Po can be far wider than the real one, as it is in PbTe and Bi₂Te₃.", "With spin–orbit coupling a gap in r²SCAN+rVV10 is usually too narrow, so it needn't be nearer the real one than the gap without."], "caution": "The crystal's structure or ground state is in some doubt; see the notes after the results.", "values": {"r²SCAN_gap_without_the_coupling_eV": 1.74, "r²SCAN_gap_with_the_coupling_eV": 1.5, "valence_top_at": "near k = (0.69, 0, −0.14)", "conduction_bottom_at": "Γ", "valence_spin_splitting_meV": 0, "valence_spin_splitting_coefficient_α_eV_Å": 0, "conduction_spin_splitting_meV": 0, "conduction_spin_splitting_coefficient_α_eV_Å": 0}, "structure": {"cell": {"a": 13.702, "b": 13.031, "c": 6.936, "beta": 113.03}, "sites": [["Bi", "4e", 0, 0.0886, 0.25], ["Ga", "8f", 0.0728, 0.4115, 0.1234], ["Al", "4e", 0, 0.8216, 0.25], ["Se", "8f", 0.1229, 0.4275, 0.5077], ["Se", "8f", 0.1279, 0.2489, 0.0686], ["Se", "8f", 0.128, 0.0672, 0.6964]], "relaxed_in": "r²SCAN+rVV10", "starting_structure": "a calculated one from the Alexandria database"}, "ground_state": {"method": "r²SCAN+rVV10", "program": "dft", "energy_above_hull_meV_per_atom": 65, "magnetic_order": "none"}, "notes_on_the_results": {"notes": ["Without the coupling, neither edge is a threefold level that lies clear of the other bands, so no split-off energy is given.", "The remaining notes are on the crystal's structure and ground state.", "The ground state's band edges weren't searched for again with spin–orbit coupling, so its gap with that may be too wide."]}, "run_times": {"this_property": ["r²SCAN single point (20 atoms, 18 k-points): 20 s on 4 vCPUs (AMD EPYC).", "r²SCAN single point (20 atoms, 75 k-points): 15 s on 16 vCPUs (AMD EPYC).", "r²SCAN single point with band energies, 3 runs (20 atoms, 18 k-points): from 22 s (bands at 45 k-points) to 30 s (bands at 54 k-points) on 16 vCPUs (AMD EPYC), summing to 80 s.", "r²SCAN+SOC single point with band energies (20 atoms, 18 k-points, with a search for the band edges over many further k-points): 30 s on 16 vCPUs (AMD EPYC).", "Together these used 35 vCPU-minutes."]}}